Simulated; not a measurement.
{"formula": "Ca2TiO4", "space_group": "Pnma", "property": "point defect", "of": {"defect": "O vacancy", "site": ["O", "4c", 0.0479, 0.25, 0.7152]}, "method": {"name": "HSE06 supercell at one k-point, with the atoms held where r²SCAN left them after a search in PBEsol, and corrected for its size", "program": "VASP 6.6.1, with our DFT code for the band gap and the permittivities, and pydefect 0.10.1 for the correction", "known_error": "Seven anion vacancies' levels were 0.5 eV from measured ones on average."}, "notes": ["Only the nearest neighbours are listed, so longer bonds may be left out.", "In such a compound of Ti, HSE06's gap may be too wide as well as too narrow, and the levels' depths err with it.", "The remaining notes are on the crystal's structure and ground state.", "In a wide-gap oxide of Ti, V, Nb, Ta, Mo or W, the gap in r²SCAN is typically 0 to 15% below the measured edge of absorption, by our tests."], "caution": "Some of these results are doubtful; see the notes after them.", "values": {"host_band_gap_eV": 5.83, "stable_charges": [2, 1, 0], "further_charges_may_be_stable": true, "transition_levels": [{"charges": "+2/+1", "above_valence_band_eV": 2.96, "below_conduction_band_eV": 2.87}, {"charges": "+1/0", "above_valence_band_eV": 3.69, "below_conduction_band_eV": 2.14}]}, "structure": {"cell": {"a": 11.356, "b": 6.754, "c": 5.39}, "sites": [["Ca", "4a", 0, 0, 0], ["Ca", "4c", 0.2223, 0.25, 0.4929], ["Ti", "4c", 0.4038, 0.25, 0.9351], ["O", "4c", 0.0479, 0.25, 0.7152], ["O", "4c", 0.4071, 0.25, 0.2755], ["O", "8d", 0.1633, 0.5397, 0.2802]], "relaxed_in": "r²SCAN", "starting_structure": "a guess, made by putting other elements into another crystal's structure, and relaxing or resizing it with learned potentials"}, "ground_state": {"method": "r²SCAN", "program": "our DFT code", "energy_above_hull_meV_per_atom": 0, "magnetic_order": "none"}, "notes_on_the_results": {"notes": ["Charges from +2 to 0 were calculated, in a supercell of 112 atoms whose images lie 12.7 Å apart. There, at one mean-value k-point, away from Γ, VASP relaxed eight defect structures with PBEsol, and then, with r²SCAN, the best at each charge that the defect held. A relaxation stops, often at its first step in the second functional, once it is predicted to gain under 4 meV more in the first or 8 meV in the second, and that gain is counted. One that runs out of steps may have up to 50 meV left. The size correction (after Kumagai and Oba) uses a static permittivity of 8.2 to 8.6 by axis. Of three sites it is on the one that is lowest at a charge of +2, by 0.92 and 1.24 eV in PBEsol. Its other charges were started only there, and on another site its levels may differ.", "VASP then ran HSE06 on three of the defect's structures and on the perfect cell, with the atoms held. Those are the states that were stable in r²SCAN or might become so, and the hybrid hasn't tested any other charge. The valence-band top is the perfect cell's highest level, moved by r²SCAN's step from its k-point to the true top, and the gap of 5.8 eV is HSE06's by our DFT code.", "As the Fermi level rises through the gap, the defect's charge goes from +2 to +1, then 0. (+2/+1) lies 2.96 eV above the valence-band top and 2.87 eV below the conduction-band bottom. (+1/0) lies 3.69 eV above the valence-band top and 2.14 eV below the conduction-band bottom. No negative state was found to be stable in the gap.", "Counting from the valence-band top, the study from r²SCAN's energies, in the same gap, has (+2/+1) at 3.04 eV; (+1/0) at 3.63 eV.", "At a charge of +2, one Ti atom nearby moves 1.3 Å away from the site, and then has 3 O at 1.78 to 1.80 Å. At a charge of +1, with one unpaired electron and 76% of the atoms' spin on one Ti, its nearest Ti (at first 1.83 Å away) moves about 0.2 Å outwards. At a charge of 0, its nearest Ti (at first 1.83 Å away) moves about 0.15 Å outwards.", "No run was made at a negative charge, since the search stops where PBEsol shows no level of the defect's own for more electrons, so such a state isn't ruled out."]}, "run_times": {"this_property": ["Our DFT code, r²SCAN single point (28 atoms, 24 k-points): 15 s on 4 vCPUs (AMD EPYC).", "Our DFT code, HSE06 single point (28 atoms, 18 k-points): 84 s on 16 vCPUs (AMD EPYC).", "Our DFT code, r²SCAN single point with band energies (28 atoms, 64 k-points, bands at 4 k-points): 12 s on 16 vCPUs (AMD EPYC).", "Our DFT code, r²SCAN DFPT Γ-point phonons, permittivity and Born charges with their ground state (28 atoms, 24 k-points, further k-points of its own for the field's response): 58 s on 16 vCPUs (AMD EPYC).", "pydefect, finite-size charge corrections, 10 runs: 2 to 3 s each on 4 vCPUs (AMD EPYC), summing to 25 s.", "Its runs, timed or not, include those on the perfect crystal, and the semilocal search for the defect's structures."]}}